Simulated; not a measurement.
{"formula": "Sr2Cu2CoO7", "space_group": "P1", "property": "relaxed structure and formation energy", "method": {"name": "r²SCAN+U (U = 2.3 eV on Co)", "program": "dft", "known_error": "On oxides and halides with a U in our tests, it missed measured formation enthalpies by 0.03 eV per atom and volumes by 1% on average. Its competing phases and elements may have used any of our builds. Put on one zero, their energies agreed within 0.13 meV per atom in nine of ten, but about one magnetic run in fifty ended in another state."}, "notes": ["A learned potential took the relaxation's first steps, and DFT finished it. No distortion of lower symmetry was looked for, except any that an order of spins or orbitals brings, so the crystal may be unstable against one.", "The hull is built from a list of measured and predicted phases of these elements, in the same method. Most of those were relaxed by a learned potential and then loosely by DFT, which in a few left the potential's cell as it was.", "The energies of the metals with a U, and of O₂, F₂ and Cl₂, each have a shift that is fitted to measured formation enthalpies.", "The states at the Fermi level are averaged over about 0.1 eV.", "A label such as Sr1 counts that element's sites, in the structure's order.", "The formation energy is relative to fcc Sr (ferromagnetic in r²SCAN, unlike the real metal; the moments lower that metal by about 8 meV per Sr atom), fcc Cu, Co's fitted energy and O₂'s fitted energy.", "r²SCAN+U can choose the wrong magnetic order, or give one to a crystal that really has none."], "caution": "Some of these results are doubtful; see the notes after them.", "values": {"formation_energy_eV_per_atom": -1.498, "energy_above_hull_meV_per_atom": 218, "band_gap_eV": 0.0, "states_at_fermi_level_per_eV_per_atom": 0.29, "unenhanced_sommerfeld_coefficient_mJ_per_K2_per_mol_of_atoms": 0.68, "density_g_per_cm3": 5.19, "volume_Å3_per_atom": 12.62, "magnetic_order": "ferromagnetic", "kind_of_order_is_decided_in_this_method": false, "net_moment_μB_per_formula_unit": 3.25, "dimensions_of_bonding": 3, "is_polar": true, "nearest_neighbours_Å": {"Co–O": 1.74, "Cu–O": 1.83, "Sr–O": 2.51}, "neighbours": {"Sr1, Sr2, Sr3 and Sr4": "9 O at 2.51 to 2.74 Å", "Cu1, Cu2, Cu3 and Cu4": "5 O (4 at 1.83 to 1.86 and 1 at 2.57 to 2.60 Å) and 2 Cu at 2.91 Å [1 more O at 2.98 to 2.99 Å]", "Co1 and Co2": "4 O at 1.74 to 1.90 Å [CoO₄, with angles of 99 to 151°]", "O1, O2, O8 and O9": "1 Co at 1.74 Å and 4 Sr at 2.65 to 2.74 Å", "O3 and O10": "2 Co at 1.88 to 1.90 Å (113 to 116° apart) and 2 Sr at 2.58 to 2.59 Å", "O4, O7, O11 and O14": "3 Cu (2 at 1.86 and 1 at 2.57 to 2.60 Å, the nearest two 158 to 160° apart) and 2 Sr at 2.54 to 2.58 Å", "O5, O6, O12 and O13": "2 Cu at 1.83 to 1.86 Å (153 to 154° apart) and 2 Sr at 2.51 to 2.53 Å"}, "shortest_distances_of_other_pairs_Å": {"Co–Co": 3.16, "Sr–Cu": 3.33, "Sr–Co": 3.36, "Sr–Sr": 3.57}, "lowest_mixture_of_other_formulas": [{"formula": "SrCu2O4", "space_group": "I4_1/a", "share_of_atoms": 0.583, "formation_energy_eV_per_atom": -1.552, "structure_is_by_analogy": true}, {"formula": "Sr6Co5O15", "space_group": "R3", "share_of_atoms": 0.197, "formation_energy_eV_per_atom": -2.112, "structure_is_from": "the Materials Project"}, {"formula": "SrCo3O6", "space_group": "C2", "share_of_atoms": 0.151, "formation_energy_eV_per_atom": -1.619, "structure_is_by_analogy": true}, {"formula": "SrO2", "space_group": "C2/c", "share_of_atoms": 0.068, "formation_energy_eV_per_atom": -2.196, "structure_is_from": "OQMD"}], "energy_above_that_mixture_meV_per_atom": 218}, "structure": {"cell": {"a": 5.114, "b": 5.137, "c": 11.685, "alpha": 81.98, "beta": 85.23, "gamma": 89}, "sites": [["Sr", "1a", 0, 0, 0], ["Sr", "1a", 0.0805, 0.1362, 0.566], ["Sr", "1a", 0.4994, 0.5046, 0.9999], ["Sr", "1a", 0.5799, 0.6407, 0.566], ["Cu", "1a", 0.1088, 0.7019, 0.3783], ["Cu", "1a", 0.469, 0.9393, 0.1877], ["Cu", "1a", 0.6091, 0.2033, 0.3786], ["Cu", "1a", 0.9686, 0.4378, 0.1873], ["Co", "1a", 0.4953, 0.1365, 0.783], ["Co", "1a", 0.9942, 0.5043, 0.783], ["O", "1a", 0.0143, 0.5315, 0.9289], ["O", "1a", 0.068, 0.6234, 0.6371], ["O", "1a", 0.1262, 0.1588, 0.783], ["O", "1a", 0.2158, 0.7054, 0.1595], ["O", "1a", 0.2248, 0.2031, 0.1499], ["O", "1a", 0.3537, 0.4386, 0.416], ["O", "1a", 0.3608, 0.9366, 0.4067], ["O", "1a", 0.5156, 0.0179, 0.9287], ["O", "1a", 0.5694, 0.1098, 0.6372], ["O", "1a", 0.6239, 0.477, 0.783], ["O", "1a", 0.7186, 0.2041, 0.157], ["O", "1a", 0.7227, 0.7012, 0.151], ["O", "1a", 0.8539, 0.9392, 0.4149], ["O", "1a", 0.86, 0.4362, 0.4088]], "relaxed_in": "r²SCAN+U (U = 2.3 eV on Co)", "before_relaxation": {"source": "a calculated one from the Materials Project", "space_group": "Ima2", "cell": {"a": 24.637, "b": 5.172, "c": 5.14}, "sites": [["Sr", "8c", 0.1479, 0.0016, 0], ["Cu", "8c", 0.0584, 0.5012, 0.0004], ["Co", "4b", 0.25, 0.5658, 0.043], ["O", "4b", 0.25, 0.5953, 0.4101], ["O", "8c", 0.0748, 0.2488, 0.7512], ["O", "8c", 0.0753, 0.7499, 0.2499], ["O", "8c", 0.1814, 0.0087, 0.4977]]}}, "notes_on_the_results": {"notes": ["Opposed spins lay about as low or lower in the rougher runs, and that order may not have been relaxed in the structure by which parallel spins then gained, so the kind of order isn't decided.", "The crystal's relaxation began in space group Ima2 with 24 atoms in the primitive cell, and didn't keep that symmetry.", "Through its 9 O, each Sr shares faces with 4 Sr, edges with 4 Cu and 2 Co, and corners with 5 Sr, 2 Cu and 2 Co. Through its 5 O, each Cu shares edges with 4 Sr and 2 Cu, and corners with 2 Sr and 4 Cu (Cu–O–Cu 153 to 160°). Through its 4 O, each Co shares edges with 4 Sr, and corners with 4 Sr and 2 Co (Co–O–Co 113 to 116°).", "The SrO₂ in the mixture lies 9 meV per atom below a measured form, which is in space group I4/mmm (COD 1010114).", "No other structure of this formula was found to lie lower.", "Occupations of the d shells' natural orbitals, out of 1 for each spin, with U = 2.3 eV on Co: Co1, majority 1.00, 0.99 × 2, 0.98, 0.77 and minority 0.98, 0.45, 0.32, 0.29, 0.23; Co2, majority 1.00, 0.99 × 2, 0.98, 0.80 and minority 0.98, 0.44, 0.32, 0.29, 0.23.", "The electrons with a U may settle in several states, and this is the lowest that a search found in this cell.", "The crystal comes out as a metal with its U, which suits insulators: a U favours moments, and an order of charges or orbitals that would open a gap can be missed."]}, "run_times": {"relaxation_and_ground_state": ["The learned potential PET-OMat, first guess at the structure, which DFT may not use (24 atoms): 14 s on 4 vCPUs (AMD EPYC).", "r²SCAN+U single point, 4 runs (24 atoms): from 33 s (100 k-points, light settings) to 2.2 min (35 k-points, spin-polarised) on 4 vCPUs (AMD EPYC), summing to 4.8 min.", "r²SCAN+U single point, 69 runs: from 20 s (24 atoms, 100 k-points, spin-polarised, light settings) to 11 min (96 atoms, 72 k-points, spin-polarised, light settings) on 16 vCPUs (AMD EPYC), summing to 2.4 h.", "r²SCAN+U search for the lowest filling of the orbitals, 2 runs (24 atoms, 9 k-points, spin-polarised, light settings): 47 to 67 s each on 4 vCPUs (AMD EPYC).", "r²SCAN+U search for the lowest filling of the orbitals (48 atoms, 6 k-points, spin-polarised, light settings): 6.3 min on 16 vCPUs (AMD EPYC).", "r²SCAN+U relaxation, 12 runs: from 46 s (24 atoms, 128 k-points, 6 steps) to 21 min (48 atoms, 80 k-points, spin-polarised, 25 steps) on 16 vCPUs (AMD EPYC), summing to 73 min.", "r²SCAN+U single point (48 atoms, 98 k-points, spin-polarised, light settings): 7.4 min on 16 vCPUs (AMD EPYC).", "r²SCAN+U single point with band energies, 2 runs (24 atoms, 320 k-points, bands at 217 k-points, spin-polarised): 4.7 to 6.2 min each on 16 vCPUs (AMD EPYC).", "Together these used 65 vCPU-hours."]}}